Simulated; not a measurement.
{"property": "hyperfine couplings of a paramagnetic defect, as ESR and ENDOR would see them", "host": "bulk hexagonal BN", "formula": "BN", "defect": "Be on a site of B next to a vacancy of N", "symbol": "Be_B–v_N", "charge": 1, "spin_S": "1/2", "method": "Every coupling is calculated by DFT, and not measured, in the plane-wave PAW program VASP 6.6.1 (a patched build), with the tensors as in Szász, Hornos, Marsman and Gali (Phys. Rev. B 88, 075202). Each is under its method's name: the screened hybrid HSE06; DD-PBE0, an unscreened hybrid with a share of 1/ε∞ = 0.262 of exact exchange (with ε∞ from r²SCAN in our DFT code); the meta-GGA r²SCAN; or the GGA PBEsol. With less exact exchange a trapped carrier tends to spread further. The cell has 168 sites, on the measured lattice (Wyckoff, Crystal Structures, volume 1, 1963), with the Γ point alone, a cutoff of 400 eV and the PAW files B, Be_sv and N. The starting structure and the spin came from an earlier search over sites, shapes and spins, in r²SCAN and HSE06 in our DFT code. HSE06 relaxed it at that spin, aiming at forces under 0.05 eV/Å. Each method was then made self-consistent at that one structure and spin, from HSE06's orbitals. The contact term includes VASP's perturbative term for the core's polarisation at B and N, which VASP finds with a GGA's potential in every method. The calculation is scalar-relativistic, with no spin–orbit coupling, and so has no g shift and no orbital term. It has no vibrations either. Nuclear spins, moments and abundances are from EasySpin's table, after Stone (IAEA INDC(NDS)-0658 and 0650).", "lab_check": "For nuclei other than transition-metal guests' own, the method passed its check against 73 measured couplings of 45 centres: HSE06's median error in a coupling's size was 7%, with 65 within 30%. DD-PBE0's was 7%, r²SCAN's 10% and PBEsol's 19%. HSE06's median error in 16 measured quadrupole couplings' sizes was 8%, and 58 of 71 centres had the point group of their source's model. Signs weren't checked, and many of the measured values were read from abstracts or from others' tables. Another 8 measured centres have no finished calculation.", "known_error": "In tests in HSE06 on a few centres, the largest coupling of the atom with the most spin changed by up to 7% in a cell twice as large (5 centres, in SiC, AlN, Si₃N₄ and HfO₂), by up to 3% with a higher cutoff and finer grids (9 centres), and by under 1% when relaxed further (10). In the first two of those tests, weaker couplings changed by up to 11% and 6%. All of those were at the Γ point. For five more centres in smaller cells of InGaZnO₄, In₂O₃ and ZnO, three of them at a mean-value point, the higher cutoff and finer grids changed none by over 4%. In narrower gaps the spin reaches further, and the errors are larger: for Se⁺ in Si, in PBEsol, 512 sites on a mesh changed the nearest Si's coupling by about 20%, and a weaker one by over a factor of two. Each PAW file was tested on a few small radicals or free ions, against all-electron X2C in PySCF in the same functional, with the coupling's operator by our own code. Each isotope below has VASP's error in a for the worst test with s-like spin, and for the worst with pure p or d spin, whose a comes from polarisation alone, where there was such a test. Those errors are percentages of the all-electron HSE06 value, and a positive one lies on the side away from zero. With p or d spin, much of r²SCAN's and PBEsol's difference from HSE06 in a is this error in the core's treatment, so b and the atoms' spins compare the functionals more fairly. The field gradients weren't tested in that way. Quadrupole couplings of B, Zn, Ga, Ge and In may be somewhat off. Searching 61 defects again, with three times the random moves, found a lower state at 7 of their 183 stable charges (4%).", "definitions": "Couplings are for H = S·A·I, with the state's whole spin S, and include the sign of the isotope's magnetic moment. The isotropic part a is the contact term. The axial part b is half of the dipolar principal value of largest size, so an axial tensor has a + 2b along its axis and a − b across it. At g = 2, 28.0 MHz splits a line by 1 mT. Vzz is the electric field gradient's principal value of largest size, and η is |Vxx − Vyy|/|Vzz|. In the methods other than HSE06, b and Vzz are from the principal values whose axes lie nearest to HSE06's. An atom's spin is the net spin, in electrons, of all the space that is nearer to it than to any other atom, so a vacancy's is shared among its neighbours. The parts by angular momentum are those within its PAW sphere, which misses much of a diffuse orbital and can take in some of a neighbour's. Places are in Å from the defect's middle. They and the axes are in the Cartesian frame of the primitive cell below. A small v is a vacancy.", "notes": ["In the search this charge was never the lowest, at any Fermi level in the gap, so it would be seen only out of equilibrium, as after light or irradiation.", "The quadrupole coupling of Be may be somewhat too large, through its PAW file.", "In r²SCAN the a of Be is a little rough. "], "structure_in_HSE06": {"in_words": "One Be lies between the sites, with 3 N at 1.56 to 1.92 Å. A 3-fold site of B is empty, 1.02 Å from the Be. A 3-fold site of N is empty, 1.96 Å from the Be. The two empty sites are 1.45 Å apart.", "atoms_as_element_x_y_z_spin": ["Be -0.56 0.33 -0.66 0.06", "N -1.67 -0.56 -0.02 0.01", "N -0.34 1.74 -0.03 0.01", "B 0.91 -2.12 0.25 0.36", "B 2.30 0.29 0.24 0.36", "N -0.35 0.20 -2.57 0.01"]}, "spin_on_all_atoms_by_element": {"HSE06": {"B": 0.8, "Be": 0.06, "N": 0.14}, "DD-PBE0": {"B": 0.8, "Be": 0.06, "N": 0.14}, "r²SCAN": {"B": 0.79, "Be": 0.05, "N": 0.16}, "PBEsol": {"B": 0.78, "Be": 0.06, "N": 0.16}}, "isotopes": {"⁹Be": {"I": "3/2", "γ/2π_MHz/T": -5.983, "Q_barn": 0.0529, "natural_abundance_percent": 100.0, "tests_on_radicals": {"with s-like spin": {"all_electron_a_in_HSE06_MHz": -180, "VASP's_error_percent": {"HSE06": 0, "r²SCAN": -8, "PBEsol": 1}}, "VASP's_error_in_b_in_HSE06_percent": -4}}, "¹¹B": {"I": "3/2", "γ/2π_MHz/T": 13.663, "Q_barn": 0.04059, "natural_abundance_percent": 80.1, "tests_on_radicals": {"with s-like spin": {"all_electron_a_in_HSE06_MHz": 375, "VASP's_error_percent": {"HSE06": 1, "r²SCAN": 2, "PBEsol": 4}}, "with pure p spin": {"all_electron_a_in_HSE06_MHz": -22.0, "VASP's_error_percent": {"HSE06": 99, "r²SCAN": -81, "PBEsol": 5}}, "VASP's_error_in_b_in_HSE06_percent": 2}}, "¹⁴N": {"I": "1", "γ/2π_MHz/T": 3.078, "Q_barn": 0.02044, "natural_abundance_percent": 99.632, "tests_on_radicals": {"with s-like spin": {"all_electron_a_in_HSE06_MHz": 127, "VASP's_error_percent": {"HSE06": 2, "r²SCAN": 13, "PBEsol": 5}}, "with pure p spin": {"all_electron_a_in_HSE06_MHz": 26.2, "VASP's_error_percent": {"HSE06": 6, "r²SCAN": 67, "PBEsol": 22}}, "VASP's_error_in_b_in_HSE06_percent": 3}}}, "about_the_shells": "No symmetry was imposed on the runs. The approximate point group has those of the crystal's operations that keep the nearby atoms within 0.07 Å (0.2 Å in a flexible network, if its bonds match), and the main spins and their couplings within 15%, in HSE06 or on a mesh if one was run. Spins and tensors are averaged over it, since the supercell and its k-point often have less symmetry than the defect. Where they split like nuclei by more than that, the group found is too low. A shell is the nuclei of one element that lie about as far from the defect's middle and whose principal values match within about 5% of the largest, by symmetry or by chance. Its values are their mean, and its place, neighbours and axis are those of one of them. Only the defect's own atoms, those with the most spin and the most strongly coupled are given, and none that lies nearly as close to the defect's image in the next cell. The values are for one frozen structure, whose spin can be gathered on fewer atoms than ESR finds. A real centre that hops or tunnels between like distortions shows their average, and one on another of the host's sites may differ.", "approximate_point_group": "Cs", "shells": [{"nucleus": "⁹Be", "count": 1, "role": "the defect's own", "place_Å": "-0.56 0.33 -0.66", "from_the_nearest_atom_with_the_most_spin_Å": 3.0, "neighbours": "3 N at 1.56 to 1.92 Å", "spin_on_each_atom": {"HSE06": 0.059, "DD-PBE0": 0.059, "r²SCAN": 0.052, "PBEsol": 0.059}, "spin_in_its_sphere_in_HSE06": {"p": 0.009}, "isotropic_a_MHz": {"HSE06": 0.86, "DD-PBE0": 0.97, "r²SCAN": 2.52, "PBEsol": 0.13}, "axial_b_MHz": {"HSE06": -0.82, "DD-PBE0": -0.82, "r²SCAN": -0.75, "PBEsol": -0.79}, "principal_values_in_HSE06_MHz": [1.7, 1.66, -0.79], "axis_of_b_in_HSE06": "0.85 -0.49 0.19", "quadrupole_coupling_eQVzz/h_MHz": {"HSE06": -2.31, "DD-PBE0": -2.31, "r²SCAN": -2.22, "PBEsol": -2.24}, "η_in_HSE06": 0.99}, {"nucleus": "¹¹B", "count": 2, "role": "the one with the most spin in HSE06", "place_Å": "0.91 -2.12 0.25", "neighbours": "2 N at 1.38 Å", "spin_on_each_atom": {"HSE06": 0.364, "DD-PBE0": 0.363, "r²SCAN": 0.358, "PBEsol": 0.349}, "spin_in_its_sphere_in_HSE06": {"s": 0.025, "p": 0.134}, "isotropic_a_MHz": {"HSE06": 92.5, "DD-PBE0": 91.1, "r²SCAN": 111, "PBEsol": 94.7}, "core's_part_of_a_in_HSE06_MHz": -21.0, "axial_b_MHz": {"HSE06": 18.0, "DD-PBE0": 17.9, "r²SCAN": 18.6, "PBEsol": 17.4}, "principal_values_in_HSE06_MHz": [128, 75.9, 73.2], "axis_of_b_in_HSE06": "0.03 1.00 -0.04", "quadrupole_coupling_eQVzz/h_MHz": {"HSE06": -4.6, "DD-PBE0": -4.62, "r²SCAN": -4.59, "PBEsol": -4.26}, "η_in_HSE06": 0.08}, {"nucleus": "¹¹B", "count": 1, "place_Å": "3.44 -1.97 0.31", "from_the_nearest_atom_with_the_most_spin_Å": 2.53, "neighbours": "3 N at 1.42 to 1.45 Å", "spin_on_each_atom": {"HSE06": 0.006, "DD-PBE0": 0.006, "r²SCAN": 0.007, "PBEsol": 0.007}, "spin_in_its_sphere_in_HSE06": {"s": 0.005, "p": 0.003}, "isotropic_a_MHz": {"HSE06": 25.3, "DD-PBE0": 25.2, "r²SCAN": 24.9, "PBEsol": 26.7}, "core's_part_of_a_in_HSE06_MHz": 0.48, "axial_b_MHz": {"HSE06": 1.58, "DD-PBE0": 1.59, "r²SCAN": 1.66, "PBEsol": 1.52}, "principal_values_in_HSE06_MHz": [28.4, 23.9, 23.4], "axis_of_b_in_HSE06": "0.87 -0.50 0.04", "quadrupole_coupling_eQVzz/h_MHz": {"HSE06": 3.68, "DD-PBE0": 3.7, "r²SCAN": 3.71, "PBEsol": 3.4}, "η_in_HSE06": 0.27}, {"nucleus": "¹¹B", "count": 2, "place_Å": "4.70 0.22 0.32", "from_the_nearest_atom_with_the_most_spin_Å": 2.39, "neighbours": "3 N at 1.43 to 1.48 Å", "spin_on_each_atom": {"HSE06": 0.012, "DD-PBE0": 0.012, "r²SCAN": 0.012, "PBEsol": 0.012}, "spin_in_its_sphere_in_HSE06": {"s": 0.003, "p": 0.009}, "isotropic_a_MHz": {"HSE06": 11.5, "DD-PBE0": 11.5, "r²SCAN": 12.3, "PBEsol": 10.6}, "core's_part_of_a_in_HSE06_MHz": -1.24, "axial_b_MHz": {"HSE06": 1.71, "DD-PBE0": 1.72, "r²SCAN": 1.77, "PBEsol": 1.75}, "principal_values_in_HSE06_MHz": [14.9, 9.84, 9.7], "axis_of_b_in_HSE06": "0.86 0.50 0.00", "quadrupole_coupling_eQVzz/h_MHz": {"HSE06": 3.58, "DD-PBE0": 3.6, "r²SCAN": 3.6, "PBEsol": 3.3}, "η_in_HSE06": 0.34}, {"nucleus": "¹¹B", "count": 2, "place_Å": "-0.36 -4.14 0.31", "from_the_nearest_atom_with_the_most_spin_Å": 2.38, "neighbours": "3 N at 1.43 to 1.48 Å", "spin_on_each_atom": {"HSE06": 0.01, "DD-PBE0": 0.01, "r²SCAN": 0.011, "PBEsol": 0.011}, "spin_in_its_sphere_in_HSE06": {"s": 0.002, "p": 0.008}, "isotropic_a_MHz": {"HSE06": 10.6, "DD-PBE0": 10.7, "r²SCAN": 11.4, "PBEsol": 9.88}, "core's_part_of_a_in_HSE06_MHz": -1.1, "axial_b_MHz": {"HSE06": 1.43, "DD-PBE0": 1.44, "r²SCAN": 1.47, "PBEsol": 1.5}, "principal_values_in_HSE06_MHz": [13.5, 9.33, 9.1], "axis_of_b_in_HSE06": "0.04 1.00 -0.01", "quadrupole_coupling_eQVzz/h_MHz": {"HSE06": 3.58, "DD-PBE0": 3.6, "r²SCAN": 3.6, "PBEsol": 3.29}, "η_in_HSE06": 0.3}, {"nucleus": "¹⁴N", "count": 2, "place_Å": "2.17 -2.68 0.30", "from_the_nearest_atom_with_the_most_spin_Å": 1.38, "neighbours": "3 B at 1.38 to 1.48 Å", "spin_on_each_atom": {"HSE06": 0.026, "DD-PBE0": 0.026, "r²SCAN": 0.028, "PBEsol": 0.027}, "spin_in_its_sphere_in_HSE06": {"s": 0.003, "p": 0.017}, "isotropic_a_MHz": {"HSE06": 7.07, "DD-PBE0": 7.12, "r²SCAN": 8.2, "PBEsol": 5.63}, "core's_part_of_a_in_HSE06_MHz": -1.27, "axial_b_MHz": {"HSE06": 2.23, "DD-PBE0": 2.24, "r²SCAN": 2.29, "PBEsol": 2.22}, "principal_values_in_HSE06_MHz": [11.5, 5.31, 4.37], "axis_of_b_in_HSE06": "-0.56 0.83 -0.05", "quadrupole_coupling_eQVzz/h_MHz": {"HSE06": 0.55, "DD-PBE0": 0.55, "r²SCAN": 0.55, "PBEsol": 0.44}, "η_in_HSE06": 0.92}, {"nucleus": "¹¹B", "count": 2, "place_Å": "-1.66 -1.95 0.19", "from_the_nearest_atom_with_the_most_spin_Å": 2.57, "neighbours": "3 N at 1.40 to 1.48 Å", "spin_on_each_atom": {"HSE06": 0.003, "DD-PBE0": 0.003, "r²SCAN": 0.003, "PBEsol": 0.004}, "spin_in_its_sphere_in_HSE06": {"s": 0.001, "p": 0.002}, "isotropic_a_MHz": {"HSE06": 7.35, "DD-PBE0": 7.32, "r²SCAN": 7.05, "PBEsol": 8.1}, "core's_part_of_a_in_HSE06_MHz": -0.06, "axial_b_MHz": {"HSE06": 1.0, "DD-PBE0": 1.0, "r²SCAN": 1.03, "PBEsol": 0.99}, "principal_values_in_HSE06_MHz": [9.36, 6.53, 6.17], "axis_of_b_in_HSE06": "0.98 0.17 0.07", "quadrupole_coupling_eQVzz/h_MHz": {"HSE06": 3.62, "DD-PBE0": 3.64, "r²SCAN": 3.66, "PBEsol": 3.36}, "η_in_HSE06": 0.43}, {"nucleus": "¹⁴N", "count": 2, "place_Å": "-0.36 -2.66 0.24", "from_the_nearest_atom_with_the_most_spin_Å": 1.38, "neighbours": "3 B at 1.38 to 1.48 Å", "spin_on_each_atom": {"HSE06": 0.015, "DD-PBE0": 0.015, "r²SCAN": 0.016, "PBEsol": 0.016}, "spin_in_its_sphere_in_HSE06": {"s": 0.002, "p": 0.01}, "isotropic_a_MHz": {"HSE06": 4.53, "DD-PBE0": 4.53, "r²SCAN": 5.56, "PBEsol": 3.66}, "core's_part_of_a_in_HSE06_MHz": -0.71, "axial_b_MHz": {"HSE06": 1.65, "DD-PBE0": 1.66, "r²SCAN": 1.65, "PBEsol": 1.7}, "principal_values_in_HSE06_MHz": [7.84, 3.47, 2.29], "axis_of_b_in_HSE06": "0.47 0.87 -0.12", "quadrupole_coupling_eQVzz/h_MHz": {"HSE06": 0.69, "DD-PBE0": 0.69, "r²SCAN": 0.7, "PBEsol": 0.54}, "η_in_HSE06": 0.39}], "agreement_between_methods": {"about": "Each is against HSE06. The overlap is 1 − Σ|s − s′|/Σ(|s| + |s′|) over all atoms, and is 1 where their spins are the same. The counts and the mean are over the shells above that have a principal value of 5 MHz or more in HSE06, and the mean is of the changes' sizes, in the principal value whose axis lies nearest to that of HSE06's largest. DD-PBE0 has nearly HSE06's share of exact exchange in this host, so their agreement is little test.", "DD-PBE0": {"overlap_of_the_atoms'_spins": 1.0, "shells_with_the_same_sign_of_a": "7 of 7", "same_strongest_shell": true, "mean_change_in_the_largest_principal_value_percent": 0}, "r²SCAN": {"overlap_of_the_atoms'_spins": 0.98, "shells_with_the_same_sign_of_a": "7 of 7", "same_strongest_shell": true, "mean_change_in_the_largest_principal_value_percent": 8}, "PBEsol": {"overlap_of_the_atoms'_spins": 0.97, "shells_with_the_same_sign_of_a": "7 of 7", "same_strongest_shell": true, "mean_change_in_the_largest_principal_value_percent": 7}}, "host_crystal": {"space_group": "P6_3/mmc", "primitive_cell_Å": ["2.5040 0.0000 0.0000", "-1.2520 2.1685 0.0000", "0.0000 0.0000 6.6610"], "supercell_matrix": [[-2, 3, -1], [-2, 3, 1], [5, 3, -1]], "nearest_image_Å": 12.8}, "run_times": ["a rough start in PBEsol or PBEsol+U, an HSE06 relaxation, and the couplings in HSE06 and then in the three other methods, in VASP (167 atoms): 3,364 s on 16 vCPUs (AMD EPYC)."]}